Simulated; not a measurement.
{"series": "Ions by the loss of O from CrO2HX, in the gas", "what_changes": "the ligand X", "about": "These values are gathered from the members' own records, and the series may have further members that aren't given here. A pair of members is compared in the methods that have both. The methods disagree on it if two put it in opposite orders, each by more than any stated margin, and it's otherwise too close to tell if one is within that margin. Signs are counted likewise. A percentage is null where the mean size is within the margin. Agreement between methods doesn't show that they're right.", "quantities": [{"quantity": "the threshold at 0 K of dissociative attachment, with the electron on what is lost, in eV", "methods_and_checks": ["A threshold is the least energy that an electron has to bring for the parts at rest, with no barrier or resonance calculated, and a negative one means that the step gives out energy. Single points in PySCF, in a triple-zeta basis with diffuse functions (quadruple zeta for CCSD(T)), on ωB97X-D3(BJ) structures, with a shared spin–orbit shift and, unless the value is vertical, zero-point energy. A member may never have been made. Each ion has the lowest form that any start reached. Other isomers weren't searched for, and may lie lower. Thresholds of attachment aren't checked against measurements."], "members": [{"member": "e⁻ + CrO2HEt → Cr(O)HEt + O⁻ (X = Et)", "note": "CrO2HEt has 1 further Cr–H contact at a bonding distance (1.84 Å). ωB97M-V is 1.11 eV from CCSD(T) for this value, so the main value is unsure. CCSD(T) is unsure, since its triples move it by 1.45 eV for this value. Its own record has more doubts.", "ωB97M-V": 3.29, "PBE0-D3(BJ)": 3.48, "r²SCAN-D4": 4.3, "B2GP-PLYP-D3(BJ)": 5.37, "CCSD(T)": 4.4}, {"member": "e⁻ + CrO2H(NMe2) → Cr(O)H(NMe2) + O⁻ (X = NMe2, dimethylamido)", "note": "ωB97M-V is 1.10 eV from CCSD(T) for this value, so the main value is unsure. CCSD(T) is unsure, since its triples move it by 1.47 eV for this value. Its own record has more doubts.", "ωB97M-V": 3.36, "PBE0-D3(BJ)": 3.51, "r²SCAN-D4": 4.36, "B2GP-PLYP-D3(BJ)": 5.43, "CCSD(T)": 4.46}, {"member": "e⁻ + CrO2H(OiPr) → Cr(O)H(OiPr) + O⁻ (X = OiPr, isopropoxo)", "note": "ωB97M-V is 1.03 eV from CCSD(T) for this value, so the main value is unsure. CCSD(T) is unsure, since its triples move it by 1.46 eV for this value. Its own record has more doubts.", "ωB97M-V": 2.83, "PBE0-D3(BJ)": 3.0, "r²SCAN-D4": 3.9, "B2GP-PLYP-D3(BJ)": 4.76, "CCSD(T)": 3.86}], "agreement": {"margin": 0.05, "all methods": {"on_each_member's_sign": {"agree": 3, "disagree": 0}, "on_each_pair's_order": {"agree": 2, "disagree": 0, "too_close_to_tell": 1}}, "PBE0-D3(BJ) against ωB97M-V": {"on_each_member's_sign": {"agree": 3, "disagree": 0}, "on_each_pair's_order": {"agree": 2, "disagree": 0, "too_close_to_tell": 1}, "mean_difference": 0.17, "mean_absolute_difference_as_percent_of_the_mean_size": 5.4, "mean_absolute_difference_in_changes_between_members_as_percent_of_their_mean_size": 7.5}, "r²SCAN-D4 against ωB97M-V": {"on_each_member's_sign": {"agree": 3, "disagree": 0}, "on_each_pair's_order": {"agree": 3, "disagree": 0}, "mean_difference": 1.03, "mean_absolute_difference_as_percent_of_the_mean_size": 32.5, "mean_absolute_difference_in_changes_between_members_as_percent_of_their_mean_size": 13.2}, "B2GP-PLYP-D3(BJ) against ωB97M-V": {"on_each_member's_sign": {"agree": 3, "disagree": 0}, "on_each_pair's_order": {"agree": 3, "disagree": 0}, "mean_difference": 2.03, "mean_absolute_difference_as_percent_of_the_mean_size": 64.1, "mean_absolute_difference_in_changes_between_members_as_percent_of_their_mean_size": 28.3}, "CCSD(T) against ωB97M-V": {"on_each_member's_sign": {"agree": 3, "disagree": 0}, "on_each_pair's_order": {"agree": 3, "disagree": 0}, "mean_difference": 1.08, "mean_absolute_difference_as_percent_of_the_mean_size": 34.2, "mean_absolute_difference_in_changes_between_members_as_percent_of_their_mean_size": 15.1}}}, {"quantity": "the threshold at 0 K of dissociative ionisation, in eV", "methods_and_checks": ["A threshold is the least energy that an electron has to bring for the parts at rest, with no barrier or resonance calculated, and a negative one means that the step gives out energy. Single points in PySCF, in a triple-zeta basis with diffuse functions (quadruple zeta for CCSD(T)), on ωB97X-D3(BJ) structures, with a shared spin–orbit shift and, unless the value is vertical, zero-point energy. A member may never have been made. Each ion has the lowest form that any start reached. Other isomers weren't searched for, and may lie lower. The check that follows covers only the members that are marked as within it. On 16 measured thresholds of dissociative ionisation (of halomethanes, three hydrides and three carbonyls), ωB97M-V is off by a mean of 0.25 eV (2.1%), which passes the limit of 3% that was set beforehand, as do its trends."], "members": [{"member": "e⁻ + CrO2HEt → Cr(O)HEt⁺ (rearranged) + O + 2 e⁻ (X = Et)", "note": "CrO2HEt has 1 further Cr–H contact at a bonding distance (1.84 Å). Cr(O)HEt⁺ has 1 stretched or broken Cr–H bond (2.54 Å) and 1 new O–H contact at a bonding distance (0.96 Å). So this value isn't comparable with an intact ion's. ωB97M-V is 1.53 eV from CCSD(T) for this value, so the main value is unsure. CCSD(T) is unsure, since its triples move it by 2.43 eV for this value. Its own record has more doubts.", "ωB97M-V": 10.99, "PBE0-D3(BJ)": 11.09, "r²SCAN-D4": 12.44, "B2GP-PLYP-D3(BJ)": 13.61, "CCSD(T)": 12.52}, {"member": "e⁻ + CrO2H(NMe2) → Cr(O)H(NMe2)⁺ + O + 2 e⁻ (X = NMe2, dimethylamido)", "note": "ωB97M-V is 1.07 eV from CCSD(T) for this value, so the main value is unsure. CCSD(T) is unsure, since its triples move it by 1.69 eV for this value. Its own record has more doubts.", "ωB97M-V": 12.98, "PBE0-D3(BJ)": 12.98, "r²SCAN-D4": 13.75, "B2GP-PLYP-D3(BJ)": 15.65, "CCSD(T)": 14.05}, {"member": "e⁻ + CrO2H(OiPr) → Cr(O)H(OiPr)⁺ + O + 2 e⁻ (X = OiPr, isopropoxo)", "note": "ωB97M-V is 0.61 eV from CCSD(T) for this value, so the main value is unsure. CCSD(T) is unsure, since its triples move it by 1.05 eV for this value. Its own record has more doubts.", "ωB97M-V": 13.27, "PBE0-D3(BJ)": 13.25, "r²SCAN-D4": 13.87, "B2GP-PLYP-D3(BJ)": 15.45, "CCSD(T)": 13.88}], "agreement": {"margin": 0.05, "all methods": {"on_each_member's_sign": {"agree": 3, "disagree": 0}, "on_each_pair's_order": {"agree": 2, "disagree": 1}}, "PBE0-D3(BJ) against ωB97M-V": {"on_each_member's_sign": {"agree": 3, "disagree": 0}, "on_each_pair's_order": {"agree": 3, "disagree": 0}, "mean_difference": 0.0267, "mean_absolute_difference_as_percent_of_the_mean_size": 0.3, "mean_absolute_difference_in_changes_between_members_as_percent_of_their_mean_size": 5.3}, "r²SCAN-D4 against ωB97M-V": {"on_each_member's_sign": {"agree": 3, "disagree": 0}, "on_each_pair's_order": {"agree": 3, "disagree": 0}, "mean_difference": 0.94, "mean_absolute_difference_as_percent_of_the_mean_size": 7.6, "mean_absolute_difference_in_changes_between_members_as_percent_of_their_mean_size": 37.3}, "B2GP-PLYP-D3(BJ) against ωB97M-V": {"on_each_member's_sign": {"agree": 3, "disagree": 0}, "on_each_pair's_order": {"agree": 2, "disagree": 1}, "mean_difference": 2.49, "mean_absolute_difference_as_percent_of_the_mean_size": 20.1, "mean_absolute_difference_in_changes_between_members_as_percent_of_their_mean_size": 21.5}, "CCSD(T) against ωB97M-V": {"on_each_member's_sign": {"agree": 3, "disagree": 0}, "on_each_pair's_order": {"agree": 2, "disagree": 1}, "mean_difference": 1.07, "mean_absolute_difference_as_percent_of_the_mean_size": 8.6, "mean_absolute_difference_in_changes_between_members_as_percent_of_their_mean_size": 40.4}}}, {"quantity": "the threshold at 0 K of dissociative attachment, with the electron on what remains, in eV", "methods_and_checks": ["A threshold is the least energy that an electron has to bring for the parts at rest, with no barrier or resonance calculated, and a negative one means that the step gives out energy. Single points in PySCF, in a triple-zeta basis with diffuse functions (quadruple zeta for CCSD(T)), on ωB97X-D3(BJ) structures, with a shared spin–orbit shift and, unless the value is vertical, zero-point energy. A member may never have been made. Each ion has the lowest form that any start reached. Other isomers weren't searched for, and may lie lower. Thresholds of attachment aren't checked against measurements."], "members": [{"member": "e⁻ + CrO2HEt → Cr(O)HEt⁻ + O (X = Et)", "note": "CrO2HEt has 1 further Cr–H contact at a bonding distance (1.84 Å). ωB97M-V is 1.28 eV from CCSD(T) for this value, so the main value is unsure. CCSD(T) is unsure, since its triples move it by 2.00 eV for this value. Its own record has more doubts.", "ωB97M-V": 2.92, "PBE0-D3(BJ)": 3.12, "r²SCAN-D4": 4.27, "B2GP-PLYP-D3(BJ)": 5.22, "CCSD(T)": 4.21}, {"member": "e⁻ + CrO2H(NMe2) → Cr(O)H(NMe2)⁻ + O (X = NMe2, dimethylamido)", "note": "ωB97M-V is 1.29 eV from CCSD(T) for this value, so the main value is unsure. CCSD(T) is unsure, since its triples move it by 2.07 eV for this value. Its own record has more doubts.", "ωB97M-V": 3.2, "PBE0-D3(BJ)": 3.36, "r²SCAN-D4": 4.58, "B2GP-PLYP-D3(BJ)": 5.6, "CCSD(T)": 4.48}, {"member": "e⁻ + CrO2H(OiPr) → Cr(O)H(OiPr)⁻ + O (X = OiPr, isopropoxo)", "note": "ωB97M-V is 1.25 eV from CCSD(T) for this value, so the main value is unsure. CCSD(T) is unsure, since its triples move it by 2.06 eV for this value. Its own record has more doubts.", "ωB97M-V": 2.59, "PBE0-D3(BJ)": 2.76, "r²SCAN-D4": 4.02, "B2GP-PLYP-D3(BJ)": 4.87, "CCSD(T)": 3.84}], "agreement": {"margin": 0.05, "all methods": {"on_each_member's_sign": {"agree": 3, "disagree": 0}, "on_each_pair's_order": {"agree": 3, "disagree": 0}}, "PBE0-D3(BJ) against ωB97M-V": {"on_each_member's_sign": {"agree": 3, "disagree": 0}, "on_each_pair's_order": {"agree": 3, "disagree": 0}, "mean_difference": 0.177, "mean_absolute_difference_as_percent_of_the_mean_size": 6.1, "mean_absolute_difference_in_changes_between_members_as_percent_of_their_mean_size": 6.6}, "r²SCAN-D4 against ωB97M-V": {"on_each_member's_sign": {"agree": 3, "disagree": 0}, "on_each_pair's_order": {"agree": 3, "disagree": 0}, "mean_difference": 1.39, "mean_absolute_difference_as_percent_of_the_mean_size": 47.8, "mean_absolute_difference_in_changes_between_members_as_percent_of_their_mean_size": 13.1}, "B2GP-PLYP-D3(BJ) against ωB97M-V": {"on_each_member's_sign": {"agree": 3, "disagree": 0}, "on_each_pair's_order": {"agree": 3, "disagree": 0}, "mean_difference": 2.33, "mean_absolute_difference_as_percent_of_the_mean_size": 80.1, "mean_absolute_difference_in_changes_between_members_as_percent_of_their_mean_size": 19.7}, "CCSD(T) against ωB97M-V": {"on_each_member's_sign": {"agree": 3, "disagree": 0}, "on_each_pair's_order": {"agree": 3, "disagree": 0}, "mean_difference": 1.27, "mean_absolute_difference_as_percent_of_the_mean_size": 43.9, "mean_absolute_difference_in_changes_between_members_as_percent_of_their_mean_size": 6.6}}}]}